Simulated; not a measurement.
{"formula": "NbFePt14", "space_group": "P4/mmm", "property": "relaxed structure and formation energy", "method": {"name": "r²SCAN", "program": "our DFT code", "known_error": "On magnetic metals in our tests, it missed measured formation enthalpies by 0.08 eV per atom and volumes by 2% on average. Its competing phases and elements may have used any of our builds. Put on one zero, their energies agreed within 0.13 meV per atom in nine of ten, but about one magnetic run in fifty ended in another state."}, "notes": ["A learned potential took the relaxation's first steps, and DFT finished it. No distortion of lower symmetry was looked for, except any that an order of spins or orbitals brings, so the crystal may be unstable against one.", "The values with spin–orbit coupling rest on a further run, with no atom moved and the spins started along c. All the others leave it out. In our tests on six compounds, our DFT code and VASP differed by 0.01 eV per atom on average in the coupling's effect on the formation energy.", "The hull is built from a list of measured and predicted phases of these elements, in the same method. Most of those were relaxed by a learned potential and then loosely by DFT, which in a few left the potential's cell as it was.", "In our tests the cohesive energies of 22 transition metals missed by 0.4 eV per atom on average, and a compound carries its elements' errors in proportion.", "The states at the Fermi level are averaged over about 0.1 eV.", "A label such as Pt1 counts that element's sites, in the structure's order.", "The formation energy is relative to bcc Nb, ferromagnetic bcc Fe and fcc Pt.", "Our list of phases has no other structure of this formula, so none was compared.", "r²SCAN puts the magnetic metals Cr, Fe and Co too low in energy beside many of their compounds, so one that has been made can seem unstable, most of all where that element is among its competing phases. In our tests, the formation energies of CoSb, Co₂P, Zr₂Co, HfCo₂, FeGe, FeSi and Cr₃Si lay about 0.1 to 0.2 eV per atom above measured ones, but those of Pt's alloys with Cr or Fe (CrPt₃, FePt, FePt₃ and Fe₃Pt) lay about as far below.", "r²SCAN can give a metal moments that are too large, or that the real one lacks, and can choose the wrong order."], "values": {"formation_energy_eV_per_atom": -0.281, "energy_above_hull_meV_per_atom": 40, "cohesive_energy_eV_per_atom": 5.95, "band_gap_eV": 0.0, "states_at_fermi_level_per_eV_per_atom": 0.93, "unenhanced_sommerfeld_coefficient_mJ_per_K2_per_mol_of_atoms": 2.2, "density_g_per_cm3": 19.62, "volume_Å3_per_atom": 15.23, "magnetic_order": "antiferromagnetic", "kind_of_order_is_decided_in_this_method": true, "net_moment_μB_per_formula_unit": 0.0, "formation_energy_with_spin_orbit_eV_per_atom": -0.266, "band_gap_with_spin_orbit_eV": 0.0, "states_at_fermi_level_with_spin_orbit_per_eV_per_atom": 0.94, "dimensions_of_bonding": 3, "is_polar": false, "nearest_neighbours_Å": {"Fe–Pt": 2.74, "Pt–Pt": 2.74, "Nb–Pt": 2.75}, "neighbours": {"Nb": "12 Pt (8 at 2.75 and 4 at 2.77 Å) [cuboctahedron]", "Fe": "12 Pt (8 at 2.74 and 4 at 2.77 Å) [cuboctahedron]", "Pt1, Pt2 and Pt3": "12 Pt at 2.77 to 2.84 Å [cuboctahedron]", "Pt4": "8 Pt at 2.74 Å, 2 Nb at 2.77 Å and 2 Fe at 2.77 Å [cuboctahedron]", "Pt5": "1 Fe at 2.74 Å, 10 Pt at 2.74 to 2.84 Å and 1 Nb at 2.75 Å [cuboctahedron]"}, "shortest_distances_of_other_pairs_Å": {"Nb–Fe": 3.92}, "lowest_mixture_of_other_formulas": [{"formula": "NbPt8", "space_group": "I4/mmm", "share_of_atoms": 0.562, "formation_energy_eV_per_atom": -0.415, "structure_is_by_analogy": true}, {"formula": "FePt5", "space_group": "Cmmm", "share_of_atoms": 0.25, "formation_energy_eV_per_atom": -0.225, "structure_is_from": "OQMD"}, {"formula": "FePt8", "space_group": "I4/mmm", "share_of_atoms": 0.188, "formation_energy_eV_per_atom": -0.168, "structure_is_from": "Alexandria"}], "energy_above_that_mixture_meV_per_atom": 40}, "structure": {"cell": {"a": 5.549, "c": 7.915}, "sites": [["Nb", "1a", 0, 0, 0], ["Fe", "1c", 0.5, 0.5, 0], ["Pt", "1b", 0, 0, 0.5], ["Pt", "1d", 0.5, 0.5, 0.5], ["Pt", "2e", 0, 0.5, 0.5], ["Pt", "2f", 0, 0.5, 0], ["Pt", "8r", 0.2509, 0.2509, 0.2423]], "relaxed_in": "r²SCAN", "before_relaxation": {"source": "a calculated one from the Alexandria database", "space_group": "P4/mmm", "cell": {"a": 5.633, "c": 7.866}, "sites": [["Nb", "1a", 0, 0, 0], ["Fe", "1c", 0.5, 0.5, 0], ["Pt", "1b", 0, 0, 0.5], ["Pt", "1d", 0.5, 0.5, 0.5], ["Pt", "2e", 0, 0.5, 0.5], ["Pt", "2f", 0, 0.5, 0], ["Pt", "8r", 0.251, 0.251, 0.2428]]}}, "run_times": {"relaxation_and_ground_state": ["The learned potential PET-OMat, first guess at the structure, which DFT may not use (16 atoms): 8 s on 4 vCPUs (AMD EPYC).", "Our DFT code, r²SCAN single point, 3 runs (16 atoms): from 20 s (245 k-points, light settings) to 43 s (192 k-points, spin-polarised, light settings) on 4 vCPUs (Intel Xeon), summing to 84 s.", "Our DFT code, r²SCAN single point, 11 runs (spin-polarised): from 14 s (16 atoms, 245 k-points, light settings) to 1.8 min (32 atoms, 432 k-points) on 16 vCPUs (Intel Xeon), summing to 8.0 min.", "Our DFT code, r²SCAN relaxation, 4 runs (spin-polarised): from 24 s (32 atoms, 75 k-points, 4 steps) to 2.8 min (32 atoms, 432 k-points, 4 steps) on 16 vCPUs, summing to 5.2 min.", "Our DFT code, r²SCAN single point with band energies (32 atoms, 432 k-points, bands at 61 k-points, spin-polarised): 2.4 min on 16 vCPUs (Intel Xeon).", "Our DFT code, r²SCAN single point with density of states (32 atoms, 75 k-points, 600-point k-mesh for the density of states, spin-polarised): 81 s on 16 vCPUs (Intel Xeon).", "Our DFT code, r²SCAN+SOC single point with density of states (32 atoms, 75 k-points, 600-point k-mesh for the density of states): 6.7 min on 16 vCPUs (Intel Xeon).", "Together these used 6.4 vCPU-hours."]}}